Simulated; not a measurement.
{"formula": "RbScS2", "space_group": "R-3m", "property": "lattice thermal conductivity", "of": {"temperature_K": 300}, "method": {"name": "the phonons' Boltzmann equation with three-phonon, four-phonon and isotope scattering, and wave-like tunnelling between branches, on forces from r²SCAN", "program": "The DFT code, phono3py 4.13 and FourPhonon 1.3, with our own scripts for the force constants", "known_error": "In our test of r²SCAN near 300 K on 44 crystals that are bonded in three dimensions, it lay typically 13% above single crystals' measured values and 50% above polycrystals', and one in ten was off by a factor of 2."}, "notes": ["The conductivity is a mean over directions, for the perfect lattice as it is at 0 K, whether or not that survives to this temperature.", "The force constants were fitted to the forces in 108 randomly displaced supercells, with Born charges found by perturbation theory with r²SCAN.", "The strongest bonds set the cubic forces' share, which says little of a loosely held atom.", "The carriers' medians are weighted by the heat that each mode carries, and that of the free path needn't be the product of the other two. These medians follow whichever modes still carry the heat, so more scattering can raise them.", "Branches are counted from the lowest at each wavevector.", "The phonons' mesh has 3,969 wavevectors, and a listed mode's share of the heat is that of all its equivalent wavevectors together. The modes nearest Γ also stand for the longer waves that the mesh misses, so their shares, and those of the lowest frequencies, depend on the mesh.", "Tunnelling between branches is in the conductivity, and is left out of the shares of the heat and of the medians.", "Wavevectors q are in the reciprocal axes of the conventional cell.", "The remaining notes are on the crystal's structure and ground state.", "The gap in r²SCAN is typically 20 to 30% too narrow, by our tests."], "structure": {"cell": {"a": 3.85, "c": 22.754}, "sites": [["Rb", "3a", 0, 0, 0], ["Sc", "3b", 0, 0, 0.5], ["S", "6c", 0, 0, 0.2278]], "relaxed_in": "r²SCAN", "starting_structure": "a measured one from the Crystallography Open Database"}, "values": {"conductivity_W_per_m_K": 4.6, "conductivity_by_axis_W_per_m_K": {"a": 5.1, "b": 5.1, "c": 3.7}, "isotopically_pure_conductivity_W_per_m_K": 4.6, "conductivity_in_100_nm_grains_W_per_m_K": 3.2, "conductivity_by_axis_within_one_100_nm_grain_W_per_m_K": {"a": 3.9, "b": 3.9, "c": 1.9}, "frequency_below_which_heat_is_carried_in_100_nm_grains_cm-1": {"50%": 90, "90%": 245}, "percent_of_heat_by_the_lowest_three_branches_in_100_nm_grains": 50, "lattice_thermal_diffusivity_mm2_per_s": 2.9, "isochoric_heat_capacity_MJ_per_m3_K": 1.58, "heat_carriers": {"median_free_path_nm": 16, "median_speed_km_per_s": 2.9, "median_lifetime_ps": 7.1, "percent_of_heat_capacity_that_carries_half_the_heat": 2.1}, "frequency_below_which_heat_is_carried_cm-1": {"50%": 61, "90%": 215}, "percent_of_heat_by_frequency_cm-1": {"0 to 50": 43, "50 to 100": 24, "100 to 150": 12, "150 to 200": 11, "200 to 250": 4, "250 to 300": 5, "over 300": 2}, "percent_of_heat_by_branch": {"1": 22, "2": 20, "3": 21, "4": 8, "5": 11, "6": 8, "7 to 12": 10}, "modes_that_carry_the_most_heat": [{"branch": 3, "at": "q = (0, 0, 1/3)", "equivalent_wavevectors": 2, "frequency_cm-1": 27, "speed_km_per_s": 5.5, "lifetime_ps": 160, "percent_of_heat": 4.7}, {"branch": 3, "at": "q = (1/21, 0, 0)", "equivalent_wavevectors": 6, "frequency_cm-1": 26, "speed_km_per_s": 5.4, "lifetime_ps": 56, "percent_of_heat": 4.1}, {"branch": 2, "at": "q = (1/21, 0, 1/3)", "equivalent_wavevectors": 6, "frequency_cm-1": 22, "speed_km_per_s": 3.3, "lifetime_ps": 120, "percent_of_heat": 2.9}, {"branch": 1, "at": "q = (0, 1/21, 1/3)", "equivalent_wavevectors": 6, "frequency_cm-1": 22, "speed_km_per_s": 3.3, "lifetime_ps": 110, "percent_of_heat": 2.8}, {"branch": 3, "at": "q = (0, 1/21, 1/3)", "equivalent_wavevectors": 6, "frequency_cm-1": 35, "speed_km_per_s": 5.0, "lifetime_ps": 44, "percent_of_heat": 2.6}, {"branch": 2, "at": "q = (1/21, 0, 0)", "equivalent_wavevectors": 6, "frequency_cm-1": 15, "speed_km_per_s": 3.3, "lifetime_ps": 66, "percent_of_heat": 1.8}, {"branch": 1, "at": "q = (1/21, 1/21, 1/3)", "equivalent_wavevectors": 12, "frequency_cm-1": 29, "speed_km_per_s": 3.2, "lifetime_ps": 39, "percent_of_heat": 1.5}, {"branch": 2, "at": "q = (1/21, 1/21, 1/3)", "equivalent_wavevectors": 12, "frequency_cm-1": 31, "speed_km_per_s": 3.1, "lifetime_ps": 36, "percent_of_heat": 1.3}], "heat_capacity_weighted_anharmonic_linewidth_percent_of_frequency": 2.0, "cubic_forces_at_classical_thermal_displacements_percent_of_harmonic": 19, "four_phonon_percent_of_heat_carrying_phonons_scattering": 8, "tunnelling_percent_of_conductivity": 2}, "ground_state": {"method": "r²SCAN", "program": "dft", "energy_above_hull_meV_per_atom": 0, "magnetic_order": "none"}, "notes_on_the_results": {"notes": ["The conductivity would be 9% higher without four-phonon scattering, and 3% lower in the relaxation-time approximation.", "Our own correction for the longest sound waves, which phono3py's mesh samples poorly, gives 9% of the conductivity.", "The grains' walls are taken to scatter every phonon. The conductivity in grains includes 0.11 W/(m K) of tunnelling, which was calculated again with the walls' scattering added to the modes' widths. The values by axis within one grain include tunnelling.", "By the fitted force constants, the lowest optical mode at Γ is 87 cm⁻¹, moving the atoms mostly perpendicular to c, with 55% of its kinetic energy on Rb, 26% on Sc and 19% on S; and the lowest mode of the waves that double the cell, at q = (0, 0, 3/2), is 60 cm⁻¹, moving the atoms mostly perpendicular to c, with 51% of its kinetic energy on S and 49% on Sc. A mode can be low because its atoms are heavy, so these shares needn't show which atom is held most loosely.", "A separate calculation of its harmonic spectrum, by frozen waves, found no imaginary mode at its own wavevectors."]}, "run_times": {"this_property": ["Drawing of randomly displaced supercells: 1 s on 4 vCPUs (Intel Xeon).", "r²SCAN single point, 26 runs (32 atoms): from 10 s (12 k-points) to 18 s (24 k-points) on 16 vCPUs (AMD EPYC), summing to 5.3 min.", "r²SCAN single point, 86 runs: from 10 s (16 atoms, 18 k-points) to 26 s (24 atoms, 20 k-points) on 4 vCPUs (AMD EPYC), summing to 23 min.", "r²SCAN DFPT permittivity and Born charges with their ground state (4 atoms, 196 k-points, further k-points of its own for the field's response): 25 s on 4 vCPUs (AMD EPYC).", "phono3py and FourPhonon, phonon Boltzmann transport with three-phonon scattering and randomly sampled four-phonon processes, after a fit of force constants to given forces (4 atoms, 3,969 three-phonon q-points): 4.9 min on 16 vCPUs (AMD EPYC).", "Together these used 4.3 vCPU-hours."]}}